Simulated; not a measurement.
{"formula": "Pd6PtGa", "space_group": "P4/mmm", "property": "plasma frequency and Fermi velocity", "method": {"name": "r²SCAN", "program": "The DFT code and BoltzTraP2 26.3.1", "known_error": "In our tests on 28 metals, its plasma frequencies missed the measured ones by 13% in the median and were mostly too high, most of all in the magnets Fe and FeSn, at 1.7 and 2.6 times the measured."}, "notes": ["BoltzTraP2 interpolated the bands from 2700 irreducible k-points. The sums over the Fermi surface are at 300 K, without spin–orbit coupling. The plasma frequency is Drude's, unscreened. All electrons are taken to have one mean free path λ, which isn't calculated. Correlations that make electrons heavier are left out."], "values": {"plasma_frequency_eV": 4.53, "rms_fermi_velocity_1e5_m_per_s": 3.44, "resistivity_times_mean_free_path_1e-16_ohm_m2": 10.1, "lowest_plasma_frequency_eV": 3.73, "highest_plasma_frequency_eV": 4.88, "resistivity_times_mean_free_path_along_best_axis_1e-16_ohm_m2": 9.13, "resistivity_times_mean_free_path_along_worst_axis_1e-16_ohm_m2": 12.6}, "structure": {"cell": {"a": 3.921, "c": 7.701}, "sites": [["Pd", "1a", 0, 0, 0], ["Pd", "1b", 0, 0, 0.5], ["Pd", "4i", 0, 0.5, 0.2575], ["Pt", "1c", 0.5, 0.5, 0], ["Ga", "1d", 0.5, 0.5, 0.5]], "relaxed_in": "r²SCAN", "starting_structure": "a calculated one from the Alexandria database"}, "ground_state": {"method": "r²SCAN", "program": "dft", "energy_above_hull_meV_per_atom": 28, "magnetic_order": "none"}, "notes_on_the_results": {"notes": ["The plasma frequency is 4.88 eV in the ab plane and 3.73 along c, with a root mean square of 4.53. On their own k-mesh, these sums have 0.98 states per eV and atom at the Fermi level.", "The resistivity times λ is 9.13 × 10⁻¹⁶ Ω m² in the ab plane and 12.6 along c, with a harmonic mean of 10.1."]}, "run_times": {"this_property": ["r²SCAN single point with band energies, 2 runs (8 atoms, 384 k-points): 16 s (bands at 72 k-points) and 22 s (bands at 175 k-points) on 4 vCPUs (AMD EPYC).", "r²SCAN single point with band energies, 10 runs (8 atoms, 384 k-points): from 6 s (bands at 405 k-points) to 16 s (bands at 900 k-points) on 16 vCPUs (AMD EPYC), summing to 2.2 min.", "BoltzTraP2, band interpolation and Boltzmann transport, 5 runs (8 atoms, 11 bands): from 8 s (175 irreducible k-points) to 61 s (2,700 irreducible k-points) on 4 vCPUs (AMD EPYC), summing to 1.7 min.", "Together these used 44 vCPU-minutes."]}}